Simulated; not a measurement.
{"formula": "Bi2Fe4O9", "space_group": "Pbam", "property": "relaxed structure and ground state", "method": {"name": "BEEF-vdW", "program": "VASP 6.6.1", "in_general": "The crystal is relaxed with density functional theory in VASP, a plane-wave PAW code, using BEEF-vdW, a nonlocal van der Waals functional that was trained on molecules, solids and surfaces, with spin. DFT starts from a learned potential's guess (PET-MAD or PET-OMat) where that lies near the starting structure, and from the starting structure too where the guess goes far. A few collinear magnetic orders are tried wherever a moment survives, and the relaxation keeps the starting symmetry unless such an order lowers it. All this is at 0 K, for perfectly ordered crystals, without zero-point energy, spin–orbit coupling or a Hubbard U. VASP gives the energies, forces and stresses, and our own optimiser moves the atoms and the cell, with the stress corrected for the finite cutoff.", "caveats": ["Spin–orbit coupling, which is left out, may narrow or close this gap. In our tests on 266 insulators with bismuth, pooled over methods from PBE and r²SCAN to hybrids and G₀W₀, it took 0.45 eV off the gap in the median, and up to 1.7."]}, "caution": "Some of these results are doubtful; see the notes after them.", "structure": {"cell": {"a": 8.098, "b": 8.648, "c": 6.106}, "sites": [["Bi", "4g", 0.1855, 0.3164, 0], ["Fe", "4e", 0, 0, 0.2623], ["Fe", "4h", 0.1461, 0.6589, 0.5], ["O", "2d", 0, 0.5, 0.5], ["O", "4g", 0.1521, 0.063, 0], ["O", "4h", 0.1404, 0.0851, 0.5], ["O", "8i", 0.1221, 0.7891, 0.2449]], "relaxed_in": "BEEF-vdW", "starting_structure": "a measured one from the Crystallography Open Database", "before_relaxation": {"space_group": "Pbam", "cell": {"a": 7.905, "b": 8.428, "c": 6.005}, "sites": [["Bi", "4g", 0.1761, 0.3285, 0], ["Fe", "4e", 0, 0, 0.257], ["Fe", "4h", 0.149, 0.666, 0.5], ["O", "2d", 0, 0.5, 0.5], ["O", "4g", 0.143, 0.085, 0], ["O", "4h", 0.137, 0.082, 0.5], ["O", "8i", 0.127, 0.802, 0.243]]}}, "values": {"volume_Å3_per_atom": 14.25, "density_g_per_cm3": 6.1, "formation_energy_eV_per_atom": -1.313, "band_gap_eV": 0.91, "least_direct_gap_eV": 0.93, "magnetic_order": "antiferromagnetic", "net_spin_moment_μB_per_formula_unit": 0.0, "largest_atomic_spin_moment_μB": 3.65}, "measured": ["Measured at an unlisted temperature: a = 7.905 Å, b = 8.428 Å and c = 6.005 Å (Niizeki and Wachi, Zeitschrift für Kristallographie 127, 173, 1968; COD 9008148). The relaxed volume is 6.9% larger. In the measured cell, the relaxed fractional coordinates put every atom within 0.20 Å of its measured place."], "notes_on_the_results": {"notes": ["Relaxed Bi₂Fe₄O₉: space group Pbam, 30 atoms in the primitive cell, 14.25 Å³ per atom, 6.10 g/cm³", "Neighbours: Bi has 4 O (2 at 2.17, 1 at 2.21 and 1 at 2.50 Å) [BiO₄, all to one side, with angles of 73, 87, 89 and 155°]. Fe1 has 6 O (2 at 1.99, 2 at 2.08 and 2 at 2.09 Å) [FeO₆ octahedron, angles 80 to 97°]. Fe2 has 4 O (1 at 1.81, 1 at 1.84 and 2 at 1.93 Å) [FeO₄ tetrahedron]. O1 has 2 Fe at 1.81 Å (180° apart). O2 has 2 Fe at 2.09 Å and 2 Bi at 2.21 and 2.50 Å. O3 has 3 Fe (1 at 1.84 and 2 at 1.99 Å). O4 has 2 Fe at 1.93 and 2.08 Å and 1 Bi at 2.17 Å. The shortest Fe–Fe distance is 2.90 Å and Bi–Fe 3.40 Å.", "DFT ends in this structure both from the starting structure and from a learned potential's guess.", "Formation energy: −1.313 eV per atom, from rhombohedral Bi (space group R-3m), ferromagnetic bcc Fe (space group Im-3m) and O₂ molecules.", "Magnetism: antiferromagnetic, with no net moment. Spins are parallel out to 2.90 Å, and opposed in all of the Fe1–Fe1 pairs at 3.20 Å and in 3/4 of the Fe1–Fe2 pairs at 3.49 Å. The pairs that O bridges at over 140° are Fe–O–Fe at 3.63 Å (180°), all opposed. The moments within atomic spheres, whose radii are about 0.4 of each atom's shortest bond and so grow with it, are Fe1 ±3.65; Fe2 ±3.35 and ±3.26; O3 ±0.07; O4 ±0.19 and 0.00 μB.", "This is the lowest state found from 29 collinear starts. On the structure relaxed from parallel spins, rougher runs with fewer k-points give the states these energies in meV per Fe, by the share of pairs that are opposed: this order (none of Fe1–Fe1 at 2.98 Å, all at 3.16 Å, half of Fe1–Fe2 at 3.48 Å, all at 3.56 Å, all of Fe2–Fe2 at 3.73 Å and half at 4.37 Å), −334; none of Fe1–Fe1 at 2.98 Å, all at 3.16 Å, all of Fe1–Fe2 at 3.48 Å, all at 3.56 Å, none of Fe2–Fe2 at 3.73 Å and none at 4.37 Å, −290; none of Fe1–Fe1 at 2.98 Å, none at 3.16 Å, all of Fe1–Fe2 at 3.48 Å, all at 3.56 Å, none of Fe2–Fe2 at 3.73 Å and none at 4.37 Å, −278; parallel, 0. With each relaxed and with the full k-points, this state lies 370 meV per Fe below parallel spins. The list leaves out further states, from −266 up.", "By our own fit to the orders' energies, the couplings compete. So a non-collinear order, which this search leaves out, may be lower on the undistorted crystal, although this order's distortion can make up for that.", "This order shifts atoms by up to 0.05 Å, which is averaged out in the structure above. Before that averaging, Fe1 has 6 O at 1.98 to 2.14 Å.", "Band gap (BEEF-vdW): 0.91 eV, indirect. The least direct gap is 0.93 eV. That is in the zone of the magnetic cell, which is twice as large as the crystal's primitive cell and folds its bands. Spin–orbit coupling, which is left out, may narrow or close this gap. In our tests on 266 insulators with bismuth, pooled over methods from PBE and r²SCAN to hybrids and G₀W₀, it took 0.45 eV off the gap in the median, and up to 1.7."], "on_the_method": {"caveats": ["By our own fit to the orders' energies, the couplings compete. So a non-collinear order, which this search leaves out, may be lower on the undistorted crystal, although this order's distortion can make up for that."]}}, "run_times": {"this_calculation": ["The learned potential PET-OMat, first guess at the structure, which DFT may not use (30 atoms): 10 s on 4 vCPUs (AMD EPYC).", "VASP, BEEF-vdW single point, 92 runs: from 2.6 min (30 atoms, 3×3×3 k-mesh, spin-polarised, light settings) to 69 min (60 atoms, 24 k-points, spin-polarised, light settings) on 32 vCPUs, summing to 25 h.", "The learned potential PET-OMat, finite-difference Hessian to precondition DFT's relaxation, 12 runs: from 11 s (30 atoms) to 22 s (60 atoms) on 4 vCPUs (AMD EPYC), summing to 3.1 min.", "VASP, BEEF-vdW relaxation, 12 runs (spin-polarised): from 20 min (30 atoms, 24 k-points, 5 steps) to 4.3 h (60 atoms, 24 k-points, 7 steps) on 32 vCPUs, summing to 25 h.", "VASP, BEEF-vdW single point with band energies (60 atoms, 24 k-points, bands at 68 k-points, spin-polarised): 5.6 h on 32 vCPUs (Intel Xeon).", "Together these used 1785 vCPU-hours."]}}